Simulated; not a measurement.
{"formula": "AlVO4", "space_group": "P-1", "property": "orbital make-up of the electronic states", "method": {"name": "r²SCAN, with Löwdin's projections of the states", "program": "our DFT code", "known_error": "In our tests on 61 crystals, our DFT code and VASP agreed within 0.05 eV on a centre and 1 point on a share nine times in ten, but another choice of orbitals often changes a share by 10 to 60% of itself, and typically moves a centre by 0.1 eV, or by 0.3 for an early metal's d and 0.7 for a metal's p."}, "notes": ["Our DFT code projects the states on free atoms' orbitals, made orthogonal by Löwdin's method, and our own script averages over energy, so counts and shares are approximate.", "A shell's centre is the mean energy of the middle 80% of its filled states, over all its element's atoms, and its marks are the means around their 10% and 90% points. Its count includes its share of the bonds, so a formally empty shell has one too.", "What a shell has below the lowest energy that is counted, as in the 2s bands of N, O and F, is left out, so its count can be short.", "Energies are from the valence-band top, and states are counted down to −12 eV. A shell may have gaps between its marks, so its centre is a mean and needn't be a level. Weight in a distant band can pull a mark far out, and the centre too.", "The shares of the highest filled and the lowest empty state are means over any states that are degenerate with them. Those within 0.3 eV can differ, since a flatter band nearby can outweigh that state.", "The rest of the states lies in shells that aren't named, such as most elements' outer s, or in no orbital, as between the atoms. Most metals' empty p shells aren't projected on, so their neighbours' counts and shares take in part of that weight.", "The remaining notes are on the crystal's structure and ground state.", "In our tests on thirteen oxides of pentavalent V, the gap in r²SCAN was from 13% narrower than the measured one to 30% wider, and more often wider."], "structure": {"cell": {"a": 6.523, "b": 7.744, "c": 9.119, "alpha": 96.2, "beta": 107.21, "gamma": 101.43}, "sites": [["Al", "2i", 0.0372, 0.1926, 0.4924], ["Al", "2i", 0.251, 0.8004, 0.0918], ["Al", "2i", 0.4609, 0.383, 0.7102], ["V", "2i", 0.0029, 0.4963, 0.7553], ["V", "2i", 0.196, 0.1003, 0.8439], ["V", "2i", 0.4832, 0.1997, 0.3751], ["O", "2i", 0.0425, 0.2006, 0.9255], ["O", "2i", 0.0493, 0.0233, 0.6427], ["O", "2i", 0.0493, 0.349, 0.3521], ["O", "2i", 0.1553, 0.3685, 0.6741], ["O", "2i", 0.1594, 0.5977, 0.9319], ["O", "2i", 0.2486, 0.6354, 0.2365], ["O", "2i", 0.2528, 0.7971, 0.5326], ["O", "2i", 0.2578, 0.9351, 0.9343], ["O", "2i", 0.3546, 0.2267, 0.5239], ["O", "2i", 0.3583, 0.0093, 0.2461], ["O", "2i", 0.4563, 0.2428, 0.8612], ["O", "2i", 0.4778, 0.3818, 0.2851]], "relaxed_in": "r²SCAN", "starting_structure": "a calculated one from the Materials Project"}, "values": {"filled_shells": {"Al 3p": {"electrons_per_atom": 0.6, "centre_eV": -3.94, "lower_mark_eV": -4.9, "upper_mark_eV": -1.8}, "V 3d": {"electrons_per_atom": 2.9, "centre_eV": -3.27, "lower_mark_eV": -5.1, "upper_mark_eV": -1.5}, "O 2p": {"electrons_per_atom": 4.9, "centre_eV": -2.43, "lower_mark_eV": -4.9, "upper_mark_eV": -0.5}}, "shares_within_0.3_eV_of_the_valence_band_top_percent": {"O 2p": 97, "V 3d": 2, "the rest": 1}, "shares_within_0.3_eV_of_the_conduction_band_bottom_percent": {"V 3d": 71, "O 2p": 24, "Al 3p": 2, "the rest": 4}, "shares_of_the_highest_filled_state_percent": {"O 2p": 98, "V 3d": 1, "the rest": 1}, "shares_of_the_lowest_empty_state_percent": {"V 3d": 71, "O 2p": 23, "Al 3p": 2, "the rest": 4}}, "ground_state": {"method": "r²SCAN", "program": "our DFT code", "energy_above_hull_meV_per_atom": 0, "magnetic_order": "none"}, "run_times": {"this_property": ["Our DFT code, r²SCAN single point with density of states (36 atoms, 48 k-points, 504-point k-mesh for the density of states): 3.0 min on 16 vCPUs (AMD EPYC)."]}}